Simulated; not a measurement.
{"formula": "Li3Sc3GeS8", "space_group": "R-3m", "property": "relaxed structure and formation energy", "method": {"name": "r²SCAN", "program": "dft", "known_error": "On compounds other than oxides and halides in our tests, it missed measured formation enthalpies by 0.06 eV per atom and volumes by 1.6% on average. Its competing phases and elements may have used any of our builds. Put on one zero, their energies agreed within 0.13 meV per atom in nine of ten, but about one magnetic run in fifty ended in another state."}, "notes": ["A learned potential took the relaxation's first steps, and DFT finished it. No distortion of lower symmetry was looked for, except any that an order of spins or orbitals brings, so the crystal may be unstable against one.", "The hull is built from a list of measured and predicted phases of these elements, in the same method. Most of those were relaxed by a learned potential and then loosely by DFT, which in a few left the potential's cell as it was.", "In our tests the cohesive energies of 22 transition metals missed by 0.4 eV per atom on average, and a compound carries its elements' errors in proportion.", "A label such as S1 counts that element's sites, in the structure's order.", "Our list of phases has no other structure of this formula, so none was compared."], "caution": "Some of these results are doubtful; see the notes after them.", "structure": {"cell": {"a": 7.313, "c": 18.266}, "sites": [["Li", "9d", 0.5, 0, 0.5], ["Sc", "9e", 0.5, 0, 0], ["Ge", "3a", 0, 0, 0], ["S", "6c", 0, 0, 0.254], ["S", "18h", 0.157, 0.843, 0.077]], "relaxed_in": "r²SCAN", "before_relaxation": {"source": "a calculated one from the Alexandria database", "space_group": "R-3m", "cell": {"a": 7.332, "c": 18.36}, "sites": [["Li", "9d", 0.5, 0, 0.5], ["Sc", "9e", 0.5, 0, 0], ["Ge", "3a", 0, 0, 0], ["S", "6c", 0, 0, 0.2539], ["S", "18h", 0.1576, 0.8424, 0.0772]]}}, "values": {"formation_energy_eV_per_atom": -1.643, "energy_above_hull_meV_per_atom": 56, "cohesive_energy_eV_per_atom": 4.6, "band_gap_eV": 0.43, "gap_is_direct": true, "least_direct_gap_eV": 0.43, "density_g_per_cm3": 2.85, "volume_Å3_per_atom": 18.8, "magnetic_order": "none", "dimensions_of_bonding": 3, "is_polar": false, "nearest_neighbours_Å": {"Ge–S": 2.44, "Sc–S": 2.56, "Li–S": 2.63}, "neighbours": {"Li": "6 S (4 at 2.63 and 2 at 2.65 Å) [LiS₆ octahedron, angles 82 to 98°]", "Sc": "6 S (2 at 2.56 and 4 at 2.59 Å) [ScS₆ octahedron, angles 83 to 97°]", "Ge": "6 S at 2.44 Å [GeS₆ octahedron]", "S1": "3 Sc at 2.56 Å and 3 Li at 2.65 Å", "S2": "1 Ge at 2.44 Å, 2 Sc at 2.59 Å and 2 Li at 2.63 Å"}, "shortest_distances_of_other_pairs_Å": {"Li–Li": 3.66, "Sc–Sc": 3.66, "Sc–Ge": 3.66, "Li–Sc": 3.7, "Li–Ge": 3.7}, "lowest_mixture_of_other_formulas": [{"formula": "LiScS2", "space_group": "R-3m", "share_of_atoms": 0.8, "formation_energy_eV_per_atom": -2.023, "structure_is_from": "the Materials Project"}, {"formula": "GeS2", "space_group": "P2_1/c", "share_of_atoms": 0.2, "formation_energy_eV_per_atom": -0.402, "structure_is_from": "the Materials Project"}], "energy_above_that_mixture_meV_per_atom": 56}, "notes_on_the_results": {"notes": ["With a gap as narrow as this crystal's, r²SCAN can put the wrong valley lowest, as it does in Ge.", "Through its 6 S, Li shares edges with 4 Li, 4 Sc and 2 Ge, and corners with 6 Sc. Through its 6 S, Sc shares edges with 4 Li, 4 Sc and 2 Ge, and corners with 6 Li. Through its 6 S, Ge shares edges with 6 Li and 6 Sc.", "The formation energy is relative to bcc Li, hcp Sc (ferromagnetic in r²SCAN, unlike the real metal; the moments lower that metal by about 40 meV per Sc atom), diamond Ge and orthorhombic S₈.", "No moments survive from a start with parallel spins.", "The band gap is direct, at Γ.", "In r²SCAN, a gap as narrow as this crystal's is often half the real one, or less."]}, "run_times": {"relaxation_and_ground_state": ["The learned potential PET-MAD, first guess at the structure, which DFT may not use (15 atoms): 19 s on 4 vCPUs (Intel Xeon).", "r²SCAN single point, 3 runs (15 atoms): from 12 s (5×5×5 k-mesh) to 24 s (50 k-points, spin-polarised) on 4 vCPUs (Intel Xeon), summing to 50 s.", "r²SCAN relaxation (15 atoms, 4×4×4 k-mesh, 5 steps): 24 s on 4 vCPUs (Intel Xeon).", "r²SCAN single point with band energies (15 atoms, 108 k-points, bands at 60 k-points): 14 s on 16 vCPUs (Intel Xeon).", "r²SCAN single point with band energies, 3 runs (15 atoms, 108 k-points): from 10 s (bands at 6 k-points) to 13 s (bands at 13 k-points) on 4 vCPUs (Intel Xeon), summing to 34 s.", "Together these used 12 vCPU-minutes."]}}